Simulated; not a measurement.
{"material": "I4/mcm Fe₂B(001) on Fm-3m PaN(100)", "family": "joints between two conductors", "design": {"substrate": "PaN", "film": "Fe2B", "fit": 1}, "method": "One abrupt interface between two stoichiometric slabs in vacuum, at 0 K, with the film strained to the substrate. Indices are on the axes of each space group's standard setting. Each crystal was relaxed beforehand in r²SCAN+rVV10 in VASP. The learned potential PET-MAD ranked its faces and endings, and with D3 chose the arrangement, and but for magnetic metals and some other magnets set the film's thinning and inner displacements and each slab's far face, which DFT holds as they are. r²SCAN+rVV10 in our DFT code (PAW, 480 eV, dipole correction) relaxed up to 6 Å on each side of the interface, and the same atoms of each slab alone, for up to three pairs of endings. The values are those of the pair with the highest work of separation less the cost of its two cuts, which is the potential's less what the bare slabs gain in DFT.", "check_against_measurements": {"summary": "The works were compared with published values for 30 pairs. The 6 pairs of solid elements, whose values rest on estimated surface energies, were 0.27 J/m² off (root mean square), but the 24 of a metal on a carbide, nitride or boride, mostly measured as liquid drops and then raised by 28% (the median by which the solid metals' calculated surface energies exceed their liquids' measured surface tensions), were 1.3 J/m² too high on average, and their differences hardly beat predicting none (1.15 against 1.26 J/m²). The work functions of 41 faces, nearly all of elements, were 0.31 eV off, and 0.11 eV too low on average. Works between other compounds, and the distance, are unchecked. About a fifth of the library was added after this comparison: most of its magnets, ordered alloys and semimetals, every crystal of over 24 atoms, and those with Pr, Nd or a noble gas.", "properties": {"work of separation": {"bar": "missed, with an error in a change of 1.18 J/m², against a bar of 0.45 and 1.44 for predicting no change", "least_change_taken_as_resolved": "1.45 J/m²"}, "contact potential": {"bar": "missed, with an error in a change of 0.41 eV, against a bar of 0.30 and 0.82 for predicting no change", "least_change_taken_as_resolved": "0.45 eV"}}}, "warnings": ["Nothing tests how far the two crystals would react in time, or whether this interface could be grown. Other faces, endings or oxygen contents can give very different values."], "substrate": {"formula": "PaN", "space_group": "Fm-3m", "lattice_lengths_A": [4.935, 4.935, 4.935], "face": "(100)", "cells_in_the_ending": 1, "outer_planes_before_relaxing": "PaN, PaN at 2.5 Å", "on_the_relaxed_bare_face": "each element's outermost atom lies at a depth of 0.0 Å for N and 0.1 Å for Pa", "bare_work_function_eV": 2.7}, "film": {"formula": "Fe2B", "space_group": "I4/mcm", "lattice_lengths_A": [5.081, 5.081, 4.226], "face": "(001)", "cells_in_the_ending": 1, "outer_planes_before_relaxing": "B₂, Fe₄ at 1.1 Å, B₂ at 2.1 Å", "on_the_relaxed_bare_face": "each element's outermost atom lies at a depth of 0.0 Å for B and 0.7 Å for Fe", "note": "The lattice lengths are the unstrained crystal's, and the bare levels the strained film's.", "bare_work_function_eV": 5.35}, "fit": "1 cell of Fe₂B(001) on 2 of PaN(100), with [100] along [001], in 24.4 Å² and 56 atoms; the film is strained by −2.9% and −2.9% in the plane and +3.1% along its normal", "values": {"work_of_separation_J_per_m2": 5.06, "shortest_distance_across_A": 1.52, "contact_potential_eV": 2.65}, "standard_errors": {}, "definitions": {"work_of_separation_J_per_m2": "The energy to part the interface into two relaxed slabs, with the film still strained.", "shortest_distance_across_A": "The shortest distance between an atom of the substrate and one of the film.", "contact_potential_eV": "The film's work function less the substrate's, on the bare faces that join."}, "search": ["the learned potential PET-MAD, with D3's dispersion, relaxed 30 placings of 3 pairs of endings, and has a work of separation of 5.27 J/m² for this one", "PaN ends, before relaxing and in one cell of its face, in PaN, PaN at 2.5 Å", "Fe₂B ends, before relaxing and in one cell of its face, in B₂, Fe₄ at 1.1 Å, B₂ at 2.1 Å", "the potential has no spin, and was given Cr in place of Fe", "in the search, ferromagnetic Fe₂B kept its bulk's structure throughout"], "other_endings": ["in the same DFT with Fe₂B ending in B, Fe₄ at 1.1 Å, B₂ at 2.1 Å (the cut goes through a plane of B₂, and leaves it partly filled, with B), which ranks 1.54 J/m² behind: contact potential +2.63 eV and work of separation 3.87 J/m², with a bare work function of 5.33 eV for Fe₂B and B–N nearest across (its joined cell's furthest atom, of N, moved 0.26 Å)"], "bonding": "shortest distance across 1.52 Å (B–N, the film's atom first); contacts within 1.17 times their covalent radii and 0.7 Å of both atoms' shortest: B–N 8.2 per nm² at 1.52 Å, Fe–Pa 32.8 per nm² at 2.81–3.34 Å", "structure": {"cell_A": [[3.49, 3.49, 0.0], [-3.49, 3.49, 0.0], [0.0, 0.0, 38.4]], "symbols": "Pa N Pa N Pa N Pa N Pa N Pa N Pa N Pa N Pa N Pa N Fe Fe Fe Fe B B Fe Fe Fe Fe B B Fe Fe Fe Fe B B Fe Fe Fe Fe B B Fe Fe Fe Fe B B Fe Fe Fe Fe B B", "substrate_atoms": 20, "positions_from_the_learned_potential_A": [[3.48, 3.48, 7.6], [1.71, 1.74, 7.52], [-1.75, 5.23, 9.98], [3.48, 3.49, 9.89], [0.0, 0.0, 12.43], [1.74, 1.74, 12.43], [-1.74, 5.23, 14.9], [-0.02, 0.02, 14.9], [-0.0, 6.97, 17.52], [1.73, 1.74, 17.19], [-0.01, 3.48, 7.6], [1.71, 5.23, 7.52], [1.74, 5.23, 9.98], [-0.01, 3.49, 9.89], [0.0, 3.49, 12.43], [-1.74, 1.74, 12.43], [-1.74, 1.74, 14.9], [-0.0, 3.5, 14.9], [-0.0, 3.48, 17.52], [1.73, 5.23, 17.19], [-0.01, 1.16, 30.88], [-0.01, 5.81, 30.88], [-1.18, 3.48, 30.88], [1.16, 3.48, 30.88], [1.74, 5.23, 29.79], [1.74, 1.74, 29.79], [-0.01, 4.65, 28.7], [-0.01, 2.32, 28.7], [2.31, 3.48, 28.7], [-2.33, 3.48, 28.7], [1.74, 1.74, 27.61], [1.74, 5.23, 27.61], [-0.01, 1.16, 26.52], [-0.01, 5.81, 26.52], [-1.18, 3.48, 26.52], [1.16, 3.48, 26.52], [1.74, 5.23, 25.43], [1.74, 1.74, 25.43], [-0.01, 4.65, 24.34], [-0.01, 2.32, 24.34], [2.31, 3.48, 24.34], [-2.33, 3.48, 24.34], [1.74, 1.74, 23.25], [1.74, 5.23, 23.25], [-0.01, 1.16, 22.16], [-0.01, 5.81, 22.16], [-1.18, 3.48, 22.16], [1.16, 3.48, 22.16], [1.74, 5.23, 21.07], [1.74, 1.74, 21.07], [-0.01, 4.65, 19.98], [-0.01, 2.32, 19.98], [2.31, 3.48, 19.98], [-2.33, 3.48, 19.98], [1.74, 1.74, 18.89], [1.74, 5.23, 18.89]], "relaxed_positions_A": [[3.48, 3.48, 7.6], [1.71, 1.74, 7.52], [-1.75, 5.23, 9.98], [3.48, 3.49, 9.89], [0.0, 0.0, 12.43], [1.74, 1.74, 12.43], [-1.75, 5.23, 14.89], [-0.0, -0.0, 14.93], [-0.0, 6.98, 17.48], [1.74, 1.74, 17.25], [-0.01, 3.48, 7.6], [1.71, 5.23, 7.52], [1.74, 5.23, 9.98], [-0.01, 3.49, 9.89], [0.0, 3.49, 12.43], [-1.74, 1.74, 12.43], [-1.75, 1.74, 14.89], [-0.0, 3.49, 14.93], [-0.0, 3.49, 17.48], [1.74, 5.23, 17.25], [-0.01, 1.16, 30.86], [-0.01, 5.81, 30.86], [-1.17, 3.49, 30.86], [1.16, 3.49, 30.86], [1.74, 5.23, 29.77], [1.74, 1.74, 29.77], [-0.01, 4.65, 28.68], [-0.01, 2.32, 28.68], [2.32, 3.49, 28.68], [-2.33, 3.49, 28.68], [1.74, 1.74, 27.59], [1.74, 5.23, 27.59], [-0.01, 1.16, 26.5], [-0.01, 5.81, 26.5], [-1.17, 3.49, 26.5], [1.16, 3.49, 26.5], [1.74, 5.23, 25.41], [1.74, 1.74, 25.41], [-0.01, 4.65, 24.32], [-0.01, 2.32, 24.32], [2.32, 3.49, 24.32], [-2.33, 3.49, 24.32], [1.74, 1.74, 23.23], [1.74, 5.23, 23.23], [-0.01, 1.15, 22.16], [-0.01, 5.82, 22.16], [-1.16, 3.49, 22.16], [1.15, 3.49, 22.16], [1.74, 5.23, 21.13], [1.74, 1.74, 21.13], [-0.01, 4.77, 19.98], [-0.01, 2.2, 19.98], [2.2, 3.49, 19.98], [-2.21, 3.49, 19.98], [1.74, 1.74, 18.77], [1.74, 5.23, 18.77]], "largest_force_eV_per_A": 0.029}, "run_times": ["structure search with the learned potential PET-MAD and D3 (56 atoms): 62 s on 16 vCPUs (AMD EPYC).", "r²SCAN+rVV10 relaxation of a slab in our DFT code, 3 runs (20 to 56 atoms): 192 to 2,794 s each on 16 vCPUs (Intel Xeon).", "r²SCAN+rVV10 single point of a slab in our DFT code, 3 runs (20 to 56 atoms): 150 to 3,351 s each on 16 vCPUs (Intel Xeon).", "r²SCAN+rVV10 relaxation of a slab in our DFT code, 2 runs (36 atoms): 176 to 179 s each on 16 vCPUs (Intel Xeon).", "r²SCAN+rVV10 single point of a slab in our DFT code, 2 runs (36 atoms): 190 to 203 s each on 16 vCPUs (Intel Xeon)."]}